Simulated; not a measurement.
{"formula": "Nb8Ga", "space_group": "Fmmm", "property": "Bader charges", "method": {"name": "r²SCAN, with Bader's analysis of the density", "program": "our DFT code", "known_error": "In our tests on over 100 crystals, our DFT code's and VASP's mean charges of an element differed by 0.01 e in the median, and by about 0.3 e at most, in perchlorates, where our DFT code's match a calculation with all the electrons."}, "notes": ["Sites are numbered by element in the order of the structure's list, and are given only where an element's atoms differ by 0.05 e or more.", "A Bader charge is not an oxidation state: in a salt it's usually smaller, and in an alloy it also counts how the atoms share the space.", "Our own script averages the atoms' charges, and gives any maximum of the density on a bond between two like atoms of a non-metal or metalloid to those atoms.", "Electrons between the atoms, as in an electride, count as an atom's unless the density has a maximum there."], "structure": {"cell": {"a": 4.608, "b": 9.84, "c": 14.074}, "sites": [["Nb", "8h", 0, 0.3296, 0], ["Nb", "8i", 0, 0, 0.3381], ["Nb", "16m", 0, 0.1649, 0.1658], ["Ga", "4a", 0, 0, 0]], "relaxed_in": "r²SCAN", "starting_structure": "a calculated one from the Alexandria database"}, "values": {"mean_charges_e": {"Nb": 0.09, "Ga": -0.75}, "charges_of_unlike_sites_e": {"Nb1": 0.11, "Nb2": -0.03, "Nb3": 0.15}, "mean_basin_volumes_Å3": {"Nb": 17.7, "Ga": 17.7}}, "ground_state": {"method": "r²SCAN", "program": "our DFT code", "energy_above_hull_meV_per_atom": 67, "magnetic_order": "none"}, "run_times": {"this_property": ["Our DFT code, r²SCAN single point with Bader charges (9 atoms, 648 k-points): 37 s on 4 vCPUs (AMD EPYC)."]}}